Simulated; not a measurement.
{"series": "Capture at the (0/-1) level of Y on a group-IV site, in several hosts", "what_changes": "the host", "about": "These values are gathered from the members' own records, and the series may have further members that aren't given here. A pair of members is compared in the methods that have both. The methods disagree on it if two put it in opposite orders, each by more than any stated margin, and it's otherwise too close to tell if one is within that margin. Signs are counted likewise. A percentage is null where the mean size is within the margin. Agreement between methods doesn't show that they're right.", "quantities": [{"quantity": "the level above the valence band, in eV", "methods_and_checks": ["DFT, in supercells of 120 to 224 sites, with the screened hybrid HSE06, r²SCAN with 1/ε∞ of exact exchange (DD-r²SCAN), the middle-range hybrid HISS and plain r²SCAN. Each has its own band edges and its own curves, along the line between the two charges' minima. A small v is a vacancy. HSE06's levels passed their lab check, missing 55 measured ones, mostly in Si, Ge and GaN, by 0.13 eV on average (10% of the gap), while HISS's and r²SCAN's failed it. HSE06's differences within a host missed by 0.14 eV, nearly their own mean size, its only three in oxides were about 0.4 eV too shallow, and no gate oxide or silicon nitride was checked."], "members": [{"member": "Y_Si in SiGe, ordered as zinc blende (the real alloy is random)", "note": "Its own record has further notes.", "HSE06": 0.32, "HISS": 0.59, "r²SCAN": 0.22}, {"member": "Y_Si in silicon", "note": "Its own record has further notes.", "HSE06": 0.49, "DD-r²SCAN": 0.54, "r²SCAN": 0.34}, {"member": "Y_Si in 4H-SiC", "note": "It lies on the quasi-cubic site of Si.", "HSE06": 0.78, "DD-r²SCAN": 0.96, "HISS": 1.05, "r²SCAN": 0.52}, {"member": "Y_C in diamond", "note": "Its own record has further notes.", "HSE06": 2.37, "DD-r²SCAN": 2.5, "HISS": 2.68}]}, {"quantity": "the mean of the two charges' relaxation energies, in eV", "methods_and_checks": ["DFT, in supercells of 120 to 224 sites, with the screened hybrid HSE06, r²SCAN with 1/ε∞ of exact exchange (DD-r²SCAN), the middle-range hybrid HISS and plain r²SCAN. Each has its own band edges and its own curves, along the line between the two charges' minima. A small v is a vacancy. These missed their lab check: 20 in HSE06, mostly in GaN, were too large by 0.17 eV on average (53% of their mean), as an offset and not a factor, though changes within a host were good to 28%."], "members": [{"member": "Y_Si in SiGe, ordered as zinc blende (the real alloy is random)", "note": "Its own record has further notes.", "HSE06": 0.17, "DD-r²SCAN": 0.16, "HISS": 0.16, "r²SCAN": 0.17}, {"member": "Y_Si in silicon", "note": "Its own record has further notes.", "HSE06": 0.14, "DD-r²SCAN": 0.14}, {"member": "Y_Si in 4H-SiC", "note": "It lies on the quasi-cubic site of Si.", "HSE06": 0.44, "DD-r²SCAN": 0.47, "HISS": 0.53, "r²SCAN": 0.33}, {"member": "Y_C in diamond", "note": "Its own record has further notes.", "HSE06": 0.43, "DD-r²SCAN": 0.41}]}, {"quantity": "the classical barrier to capturing an electron, in eV, where the level is in the gap and the curves give one under 2.5", "methods_and_checks": ["DFT, in supercells of 120 to 224 sites, with the screened hybrid HSE06, r²SCAN with 1/ε∞ of exact exchange (DD-r²SCAN), the middle-range hybrid HISS and plain r²SCAN. Each has its own band edges and its own curves, along the line between the two charges' minima. A small v is a vacancy. These missed their lab check: half of 16 in HSE06 were 0.12 to 2.3 eV where the measured activation energy is under 0.09, so a high one doesn't show that the real capture is slow."], "members": [{"member": "Y_Si in SiGe, ordered as zinc blende (the real alloy is random)", "note": "Its own record has further notes. HSE06's is not found, as the level stops moving."}, {"member": "Y_Si in silicon", "note": "Its own record has further notes. HSE06's is 0.4 to 0.8, by where the extension begins. DD-r²SCAN's and r²SCAN's rest on an extended curve. In HSE06 the range of the electron's barrier includes an extension from a point at which two orbitals seem to mix, which tends to be too high."}, {"member": "Y_Si in 4H-SiC", "note": "It lies on the quasi-cubic site of Si."}, {"member": "Y_C in diamond", "note": "Its own record has further notes. HSE06's is over 2.5."}]}, {"quantity": "the classical barrier to capturing a hole, in eV, where the level is in the gap and the curves give one under 2.5", "methods_and_checks": ["DFT, in supercells of 120 to 224 sites, with the screened hybrid HSE06, r²SCAN with 1/ε∞ of exact exchange (DD-r²SCAN), the middle-range hybrid HISS and plain r²SCAN. Each has its own band edges and its own curves, along the line between the two charges' minima. A small v is a vacancy. These missed their lab check: half of 16 in HSE06 were 0.12 to 2.3 eV where the measured activation energy is under 0.09, so a high one doesn't show that the real capture is slow."], "members": [{"member": "Y_Si in SiGe, ordered as zinc blende (the real alloy is random)", "note": "Its own record has further notes. HSE06's, DD-r²SCAN's, HISS's and r²SCAN's rest on an extended curve.", "HSE06": 0.04, "DD-r²SCAN": 0.09, "r²SCAN": 0.01}, {"member": "Y_Si in silicon", "note": "Its own record has further notes. HSE06's is 0.7 to 1.8, by where the extension begins. r²SCAN's rests on an extended curve."}, {"member": "Y_Si in 4H-SiC", "note": "It lies on the quasi-cubic site of Si. HSE06's, DD-r²SCAN's, HISS's and r²SCAN's rest on an extended curve."}, {"member": "Y_C in diamond", "note": "Its own record has further notes. HSE06's is over 2.5."}]}]}